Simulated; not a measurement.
{"formula": "AuNbS2", "space_group": "P6_3/mmc", "property": "orbital make-up of the electronic states", "method": {"name": "r²SCAN, with Löwdin's projections of the states", "program": "our DFT code", "known_error": "In our tests on 61 crystals, our DFT code and VASP agreed within 0.05 eV on a centre and 1 point on a share nine times in ten, but another choice of orbitals often changes a share by 10 to 60% of itself, and typically moves a centre by 0.1 eV, or by 0.3 for an early metal's d and 0.7 for a metal's p."}, "notes": ["Our DFT code projects the states on free atoms' orbitals, made orthogonal by Löwdin's method, and our own script averages over energy, so counts and shares are approximate.", "A shell's centre is the mean energy of the middle 80% of its filled states, over all its element's atoms, and its marks are the means around their 10% and 90% points. Its count includes its share of the bonds, so a formally empty shell has one too.", "Energies are from the Fermi level, and states are counted down to −12 eV, or −17 for Nb 4d and S 3p. A shell may have gaps between its marks, so its centre is a mean and needn't be a level. Weight in a distant band can pull a mark far out, and the centre too.", "Densities of states are of both spins, and are converged to about 5%, except beside narrow peaks and in dips. Those at the Fermi level are averaged over about 0.1 eV, so beside a steep edge they take in its tail.", "The rest of the states lies in shells that aren't named, such as most elements' outer s, or in no orbital, as between the atoms. Most metals' empty p shells aren't projected on, so their neighbours' counts and shares take in part of that weight.", "These states are calculated without spin–orbit coupling, which would split Au 5d."], "caution": "The crystal's structure or ground state is in some doubt; see the notes after the results.", "structure": {"cell": {"a": 3.353, "c": 15.433}, "sites": [["Au", "2a", 0, 0, 0], ["Nb", "2c", "1/3", "2/3", 0.25], ["S", "4e", 0, 0, 0.1503]], "relaxed_in": "r²SCAN", "starting_structure": "a calculated one from the Open Quantum Materials Database"}, "values": {"filled_shells": {"Au 5d": {"electrons_per_atom": 9.6, "centre_eV": -4.06, "lower_mark_eV": -5.9, "upper_mark_eV": -2.5}, "Nb 4d": {"electrons_per_atom": 4.2, "centre_eV": -3.26, "lower_mark_eV": null, "upper_mark_eV": -0.6}, "S 3p": {"electrons_per_atom": 4.5, "centre_eV": -4.55, "lower_mark_eV": -7.0, "upper_mark_eV": -2.3}}, "states_at_the_fermi_level_per_eV_per_atom": 0.042, "mean_states_per_eV_per_atom_in_ranges_from_the_fermi_level": {"−1.5 to 0 eV": 0.34, "−0.3 to 0 eV": 0.11, "0 to 0.3 eV": 0.042, "0 to 1.5 eV": 0.17}, "shares_at_the_fermi_level_percent": {"Nb 4d": 72, "S 3p": 14, "Au 5d": 3, "the rest": 11}, "states_at_the_fermi_level_per_eV_per_atom_of_its_element": {"Au 5d": 0.005, "Nb 4d": 0.12, "S 3p": 0.012}}, "ground_state": {"method": "r²SCAN", "program": "our DFT code", "energy_above_hull_meV_per_atom": 0, "magnetic_order": "none"}, "notes_on_the_results": {"notes": ["Part of Nb 4d lies far down, among the s bands, which pull its lower mark down to −9.5 eV, so that isn't given as a value.", "Within 1.5 eV of the Fermi level the density of states, per eV and atom and averaged over about 0.1 eV, is highest (0.65) at −0.85 eV. It stays above half of that from −1.18 to −0.53 eV. Within 1.5 eV of the Fermi level it is lowest (0.025) at +0.05 eV.", "The remaining notes are on the crystal's structure and ground state.", "The ground state's bands, in r²SCAN, touch or overlap only slightly, and that functional can close a real gap."]}, "run_times": {"this_property": ["Our DFT code, r²SCAN single point with density of states (8 atoms, 432 k-points, 2,645-point k-mesh for the density of states): 9 s on 16 vCPUs (AMD EPYC)."]}}